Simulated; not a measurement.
{"formula": "LiTlSr2Br6", "space_group": "R3", "property": "effective masses", "method": {"name": "r²SCAN+rVV10 without spin–orbit coupling or phonons, as the bare bands' conductivity masses, averaged over each edge's carriers at 300 K", "program": "The DFT code and BoltzTraP2 26.3.1"}, "notes": ["A carrier's mass is the harmonic mean over directions.", "The distance to the next band is the least at one k-point, among the states within 0.1 eV of the edge.", "Spin–orbit coupling on its heavy atoms can change the masses markedly.", "Coordinates of k are in the reciprocal axes of the conventional cell.", "The remaining notes are on the crystal's structure and ground state.", "Without spin–orbit coupling, the gap in r²SCAN+rVV10 of a halide of Tl or Pb is typically about 10% too narrow.", "With spin–orbit coupling a gap in r²SCAN+rVV10 is usually too narrow, so it needn't be nearer the real one than the gap without."], "caution": "Some of these results are doubtful; see the notes after them.", "structure": {"cell": {"a": 7.596, "c": 20.472}, "sites": [["Li", "3a", 0, 0, 0], ["Tl", "3a", 0, 0, 0.4845], ["Sr", "3a", 0, 0, 0.1946], ["Sr", "3a", 0, 0, 0.6813], ["Br", "9b", 0.0256, 0.3449, 0.5964], ["Br", "9b", 0.0624, 0.6952, 0.7555]], "relaxed_in": "r²SCAN+rVV10", "starting_structure": "a calculated one from the Alexandria database"}, "values": {"electron_mass_mₑ": 0.95, "electron_masses_by_direction_mₑ": {"in the ab plane": 0.77, "along c": 1.8}, "electron_density_of_states_mass_mₑ": 0.99, "effective_density_of_conduction_states_at_300_K_per_cm3": 2.5e+19, "conduction_bottom_at": "zone-boundary point k = (0, 0, 1.5)", "distance_to_the_next_conduction_band_eV": 0.83, "hole_mass_mₑ": 5.7, "hole_masses_by_direction_mₑ": {"in the ab plane": 5.8, "along c": 5.5}, "hole_density_of_states_mass_mₑ": 9.5, "effective_density_of_valence_states_at_300_K_per_cm3": 7.4e+20, "valence_top_at": "near k = (0.06, 0.18, 1.39)", "distance_to_the_next_valence_band_eV": 0.7}, "ground_state": {"method": "r²SCAN+rVV10", "program": "dft", "energy_above_hull_meV_per_atom": 81, "magnetic_order": "none"}, "notes_on_the_results": {"on_the_method": {"known_error": "We have no test on bands as narrow as its holes', whose masses depend strongly on the functional, and whose real carriers often hop as small polarons."}}, "run_times": {"this_property": ["r²SCAN+rVV10 single point with band energies, 2 runs (10 atoms, 3×3×3 k-mesh): 11 s (bands at 1 k-point) and 19 s (bands at 35 k-points) on 4 vCPUs (Intel Xeon).", "r²SCAN+rVV10 single point with band energies, 4 runs (10 atoms, 3×3×3 k-mesh): from 10 s (bands at 48 k-points) to 40 s (bands at 320 k-points) on 16 vCPUs (Intel Xeon), summing to 94 s.", "BoltzTraP2, band interpolation and Boltzmann transport (10 atoms, 2 bands, 299 irreducible k-points): 3 s on 4 vCPUs (AMD EPYC).", "Together these used 27 vCPU-minutes."]}}